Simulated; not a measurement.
{"formula": "Ba2YIrO6", "space_group": "Fm-3m", "property": "electric field gradients and quadrupole couplings", "method": {"name": "r²SCAN", "program": "dft", "known_error": "In our tests on 74 crystals, none a known magnet or with a U, 83 quadrupole couplings lay typically 10% from the measured ones, but small ones can be far off, and in four salts with nearly degenerate d orbitals Fe's Mössbauer splittings were mostly 1.6 to 3 times too large."}, "notes": ["The gradients are for atoms at rest. Vzz is the tensor's principal value of largest size. A coupling is the size of eQVzz/h, for the isotope's tabulated quadrupole moment Q (Stone, IAEA, INDC(NDS)-0833, 2021).", "Spin–orbit coupling is left out, which can move the gradients at and beside Ir. In our tests it moved some heavy elements' by next to nothing, and Bi's in Bi₂Se₃ by over half.", "The gradients are those of the magnetic state, whose order, uneven filling of the orbitals or slight distortion can give a site a gradient or an asymmetry that the structure's symmetry forbids. Where it makes a site's atoms differ, the largest is given. An NQR line leaves out the hyperfine field of that order, which would split it.", "The remaining notes are on the crystal's structure and ground state.", "Without a U, r²SCAN can turn an insulating oxide or halide with moments into a metal.", "The magnetic orders were compared without spin–orbit coupling, which is strong on Ir, and can change which is lowest.", "r²SCAN can give a metal moments that are too large, or that the real one lacks, and can choose the wrong order."], "caution": "The crystal's structure or ground state is in some doubt; see the notes after the results.", "structure": {"cell": {"a": 8.355}, "sites": [["Ba", "8c", 0.25, 0.25, 0.25], ["Y", "4a", 0, 0, 0], ["Ir", "4b", 0.5, 0.5, 0.5], ["O", "24e", 0.2649, 0, 0]], "relaxed_in": "r²SCAN", "starting_structure": "a calculated one from the Materials Project"}, "values": {"sites": {"Ba": {"Vzz_1e21_V_per_m2": 0.0}, "Y": {"Vzz_1e21_V_per_m2": 0.0}, "Ir": {"Vzz_1e21_V_per_m2": 0.0}, "O": {"Vzz_1e21_V_per_m2": 6.73, "asymmetry": 0.0, "Vzz_axis": "along ⟨100⟩ (towards a neighbouring Ir)", "isotope": "17O", "quadrupole_coupling_size_MHz": 4.17, "highest_NQR_line_MHz": 1.25}}}, "ground_state": {"method": "r²SCAN", "program": "dft", "energy_above_hull_meV_per_atom": 0, "magnetic_order": "ferromagnetic"}, "notes_on_the_results": {"notes": ["By Löwdin's projections, O's p orbital along the axis of Vzz holds 1.54 electrons, and the two across it 1.70 each on average. These counts move charge from anions to cations, so they compare only between sites with like neighbours, and to about 0.03 electron. So small an imbalance says little about the gradient.", "The remaining notes are on the crystal's structure and ground state.", "The Ir ions lie on a symmetry axis and, by a rough count from the net moment, may have their d level partly filled. Uniform strains that split it led to no clearly lower state, but no run started from a Jahn–Teller distortion that alternates from ion to ion. So r²SCAN could have missed a gap that needs such a distortion, or an order of the orbitals or charges.", "By the formula's charges, its Ir has four 5d electrons, and in an octahedron spin–orbit coupling usually leaves such an ion with no moment (J = 0). So the real crystal may well have no moments on Ir, and no order of them. In our tests K₂OsBr₆ and Ba₂YIrO₆ kept their moments even with the coupling, though both are really non-magnetic (Warzanowski et al., doi:10.1103/PhysRevB.108.125120, 2023; and Hammerath et al., arXiv:1707.06027, 2017)."]}, "run_times": {"this_property": ["r²SCAN single point with electric field gradients, 2 runs (10 atoms, spin-polarised): 10 s (14×14×14 k-mesh) and 10 s (11×11×11 k-mesh) on 16 vCPUs (AMD EPYC).", "r²SCAN single point (10 atoms, 1,024 k-points, spin-polarised): 19 s on 4 vCPUs (AMD EPYC).", "Together these used 6.6 vCPU-minutes."]}}